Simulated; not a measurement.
{"material": "amorphous SiO₂/largely crystalline HfO₂ with an oxide layer of 75% Y and 25% Sc", "family": "dipole layers between amorphous silica and largely crystalline hafnia", "design": {"dopant": "Y", "codopant": "Sc", "share": 25}, "added_cations_1e14_per_cm2": {"Sc": 1.81, "Y": 5.44}, "method": "Learned potentials made this structure. NEP89 quenched the two films, and PET-MAD relaxed them, and then, with every mass set to 25 u, melted the middle of the stack at 5000 K, held it at 3200 K for 4.5 ps, cooled it to 1400 K in 9 ps and then to 100 K, and relaxed it. r²SCAN at 500 eV (PAW, Γ point, dipole correction) then relaxed it for up to 12 steps, towards 0.12 eV/Å. Atoms tagged 0 stayed where the potentials put them, and those tagged 2 moved as one body. The undoped stacks' and crystalline oxides' values were calculated beforehand in the DFT code, with the same PAW files. A threshold shift is the vacuum step of a blank, which is the same stack with a layer of HfO₂, less this stack's.", "check_against_measurements": "This method missed its check: for six elements, differences between mean shifts were 0.32 V off, where 0.25 was allowed and predicting no change gives 0.44. That supports a large change's direction, and not its size. The other quantities are unchecked. Measured with Sc alone, in other stacks: −0.05 V for a whole film of its oxide, with fixed charge taken out (Adachi et al., ECS Transactions 11(4), 157, 2007). Measured with Y alone, in other stacks: −0.14 V for 0.1 nm of its oxide, and −0.22 V for 0.7 nm (Zheng et al., IEEE Transactions on Electron Devices, 2022).", "limits": "There is no silicon channel, gate metal or fixed charge, and the layer was put at the interface by hand. The potentials have no explicit long-range electrostatics. PET-MAD's energies favour large dipoles more than r²SCAN's do, so it probably exaggerates differences between layers. The slab's free faces can set its gap. The melt's height is fixed by an assumed volume for each oxide, which the added thickness mostly repeats.", "note": "This is one small glass. Its step scatters from glass to glass by 0.6 to 1.2 V, depending on the layer, so only the mean of many is a prediction. A state's shares are as the DFT code divides it among the atoms, and another division would give other shares.", "zero_of_the_shifts": "The blank only adds HfO₂ to HfO₂, which should shift nothing, yet its vacuum step lies 0.26 ± 0.05 V from that of the stack with no layer, for an unknown cause. So the zero of these shifts is unsure by about that much, and those from the blank were mostly more negative than the measured ones.", "threshold_shift_of_all_cells_V": {"mean": -0.371, "standard_error": 0.071, "cells": 128, "mean_from_the_stack_with_no_layer": -0.106}, "r2SCAN": {"vacuum_step_hafnia_less_silica_eV": -0.114, "slab_gap_eV": 3.97, "highest_filled_state_shares": {"O": 0.95, "Si": 0.0, "Hf": 0.04, "Y": 0.0, "Sc": 0.0}, "lowest_empty_state_shares": {"O": 0.64, "Si": 0.17, "Hf": 0.01, "Y": 0.17, "Sc": 0.01}, "threshold_shift_V": -1.566, "largest_force_left_eV_per_angstrom": 0.057, "dopants": {"Sc": {"effective_coordination_number": 4.98, "oxygen_bond_angstrom": 2.068, "share_of_its_oxygens_on_Si": 0.25, "share_of_its_oxygens_on_Hf": 0.5}, "Y": {"effective_coordination_number": 5.13, "oxygen_bond_angstrom": 2.244, "share_of_its_oxygens_on_Si": 0.5, "share_of_its_oxygens_on_Hf": 0.46}}, "Si_O_Si_bridges": 41, "oxygens_on_one_Si": 13, "O_O_bonds": 0}, "structure_from_the_learned_potentials": {"cell_angstrom": [10.5, 10.5, 29.0], "elements": "O O Si O O Si O Si Si O O O Si O O O O O O O O O O Si O O O O O Si Si O Si Si O O O O Si O O O O Si Si O Si Si Si O O Si Si O Si O O O Si O O O Si O Si O O Si O O O Si O O Hf O O O Hf O Hf O O O O O O Hf O O Hf O O O O O Hf O Hf O Hf O Hf O Hf Hf O Hf Hf Hf O Hf O O Hf O O Hf O Hf O Hf O O O O O O O O Hf Hf O Hf O O O O Hf O Hf O O O O O Y O Y Sc O Y O O Y Y O O O Sc O O Y O", "tags": "10111001000001111011110001100110010111100010001010000010110100100001101012122121121112211211112112221122221222212121212211221221111211122221121211111111111111111111", "positions_angstrom": [[8.317, 5.0, 14.616], [4.267, 9.809, 8.727], [1.514, 0.428, 11.95], [4.796, 2.012, 14.331], [2.756, 0.81, 15.671], [1.011, 0.326, 6.68], [6.202, 9.382, 6.806], [6.062, 0.824, 14.707], [4.406, 6.244, 7.148], [1.91, 1.123, 5.578], [3.037, 5.492, 7.539], [6.726, 3.792, 5.119], [10.164, 8.204, 6.567], [1.047, 6.267, 10.125], [0.226, 10.039, 12.238], [5.418, 7.02, 13.165], [9.707, 4.24, 10.286], [7.624, 4.59, 7.537], [2.446, 8.31, 9.736], [4.849, 10.164, 14.446], [2.757, 0.422, 13.027], [2.264, 0.277, 10.492], [8.337, 10.475, 7.797], [10.288, 6.881, 9.108], [7.386, 8.302, 8.846], [1.725, 3.924, 9.273], [7.838, 9.255, 11.275], [5.408, 3.419, 7.4], [9.9, 5.67, 8.102], [2.71, 7.379, 11.024], [9.458, 4.063, 15.277], [10.489, 1.35, 7.385], [3.357, 1.663, 6.105], [0.79, 4.6, 10.418], [8.288, 2.269, 6.465], [0.824, 1.932, 12.027], [5.571, 4.644, 12.146], [2.767, 8.033, 16.267], [7.73, 7.925, 10.385], [9.252, 4.658, 5.615], [2.946, 2.609, 7.386], [0.332, 9.541, 5.954], [3.988, 6.406, 10.896], [2.288, 4.052, 7.714], [7.985, 3.82, 6.147], [8.599, 2.178, 9.101], [8.348, 3.323, 10.214], [4.647, 9.438, 7.186], [2.705, 9.844, 9.247], [0.233, 6.815, 5.932], [1.908, 10.267, 7.904], [6.268, 4.406, 8.39], [8.918, 1.454, 7.703], [4.84, 5.424, 5.783], [0.931, 3.185, 13.062], [10.433, 8.205, 8.181], [2.53, 7.971, 12.452], [6.882, 3.977, 9.82], [7.622, 9.087, 7.46], [9.182, 7.161, 10.241], [4.16, 0.255, 6.333], [5.475, 5.844, 8.357], [3.606, 0.831, 14.328], [4.175, 7.852, 6.939], [10.364, 5.351, 6.57], [8.543, 8.26, 6.407], [1.026, 4.237, 6.713], [5.426, 6.214, 11.782], [6.653, 6.818, 10.885], [4.233, 2.712, 5.189], [8.157, 2.623, 11.643], [5.255, 3.833, 5.804], [0.268, 2.672, 18.114], [6.661, 0.765, 23.821], [6.735, 2.529, 19.803], [6.664, 4.264, 23.831], [1.41, 0.763, 23.822], [8.05, 4.061, 19.481], [2.705, 9.505, 23.452], [2.128, 3.03, 14.127], [6.865, 5.977, 19.625], [9.431, 2.512, 22.062], [3.046, 4.068, 16.494], [0.502, 5.964, 18.299], [2.775, 2.212, 18.111], [9.102, 7.764, 23.874], [6.709, 6.011, 21.869], [4.098, 4.177, 18.274], [5.55, 4.314, 20.258], [6.706, 9.514, 21.864], [1.835, 6.138, 19.817], [0.343, 0.803, 20.277], [0.313, 7.747, 20.181], [5.557, 0.762, 20.271], [6.71, 2.521, 21.867], [8.188, 9.216, 17.849], [9.677, 4.361, 18.332], [1.458, 6.009, 21.869], [2.708, 2.508, 23.455], [6.662, 7.766, 23.823], [6.983, 9.449, 19.511], [8.364, 6.078, 17.851], [7.957, 9.511, 23.448], [4.178, 9.507, 22.062], [0.044, 0.762, 22.348], [7.958, 2.51, 23.452], [7.872, 0.966, 19.219], [7.958, 6.011, 23.454], [2.706, 6.006, 23.457], [0.043, 7.761, 22.348], [3.851, 7.758, 23.879], [4.193, 0.788, 18.71], [3.856, 4.257, 23.881], [3.089, 6.133, 18.007], [5.292, 7.759, 22.351], [0.11, 0.961, 16.044], [4.18, 6.009, 22.068], [9.588, 7.803, 18.377], [1.409, 7.758, 23.824], [0.047, 4.262, 22.352], [2.787, 4.261, 19.793], [1.6, 9.602, 19.797], [9.102, 0.759, 23.873], [9.429, 9.513, 22.056], [5.728, 5.432, 17.996], [3.85, 0.753, 23.875], [1.46, 2.518, 21.868], [2.889, 9.783, 18.07], [0.223, 4.22, 20.197], [2.862, 0.769, 20.184], [4.172, 8.025, 17.962], [5.297, 4.261, 22.356], [2.845, 7.889, 19.778], [1.49, 2.445, 19.777], [5.351, 2.506, 18.303], [4.182, 2.511, 22.068], [1.456, 9.509, 21.865], [9.106, 4.26, 23.875], [5.292, 0.759, 22.349], [5.581, 7.624, 19.794], [1.692, 6.242, 16.396], [1.413, 4.261, 23.83], [0.248, 9.535, 18.292], [9.43, 6.011, 22.065], [7.131, 1.127, 13.539], [8.109, 7.695, 19.876], [8.728, 0.906, 17.184], [2.754, 5.98, 14.664], [1.25, 9.63, 16.405], [1.538, 2.44, 16.399], [5.668, 4.481, 15.049], [3.96, 7.879, 14.366], [5.295, 7.566, 16.287], [0.167, 7.628, 16.409], [8.729, 0.448, 12.122], [6.761, 5.985, 16.136], [10.029, 3.237, 13.937], [1.193, 4.414, 11.983], [8.734, 3.289, 16.541], [3.751, 4.273, 14.663], [5.417, 9.675, 18.243], [0.301, 4.615, 16.032], [6.89, 3.604, 13.414], [6.784, 0.847, 16.098]]}, "structure_after_r2SCAN": {"cell_angstrom": [10.5, 10.5, 29.0], "elements": "O O Si O O Si O Si Si O O O Si O O O O O O O O O O Si O O O O O Si Si O Si Si O O O O Si O O O O Si Si O Si Si Si O O Si Si O Si O O O Si O O O Si O Si O O Si O O O Si O O Hf O O O Hf O Hf O O O O O O Hf O O Hf O O O O O Hf O Hf O Hf O Hf O Hf Hf O Hf Hf Hf O Hf O O Hf O O Hf O Hf O Hf O O O O O O O O Hf Hf O Hf O O O O Hf O Hf O O O O O Y O Y Sc O Y O O Y Y O O O Sc O O Y O", "tags": "10111001000001111011110001100110010111100010001010000010110100100001101012122121121112211211112112221122221222212121212211221221111211122221121211111111111111111111", "positions_angstrom": [[7.983, 4.862, 14.156], [4.267, 9.809, 8.727], [1.387, 0.241, 11.866], [4.649, 1.873, 14.11], [2.648, 0.792, 15.621], [1.011, 0.326, 6.68], [6.202, 9.382, 6.806], [5.905, 0.659, 14.526], [4.406, 6.244, 7.148], [1.91, 1.123, 5.578], [3.037, 5.492, 7.539], [6.726, 3.792, 5.119], [10.164, 8.204, 6.567], [1.052, 6.232, 10.118], [0.095, 9.857, 12.093], [5.292, 6.88, 13.081], [9.66, 4.232, 10.268], [7.624, 4.59, 7.537], [2.406, 8.199, 9.509], [4.659, 10.037, 14.35], [2.518, 0.206, 13.048], [2.265, 0.126, 10.488], [8.337, 10.475, 7.797], [10.288, 6.881, 9.108], [7.386, 8.302, 8.846], [1.702, 3.901, 9.247], [7.77, 9.17, 11.282], [5.408, 3.419, 7.4], [9.9, 5.67, 8.102], [2.561, 7.242, 10.808], [9.136, 3.991, 14.877], [10.489, 1.35, 7.385], [3.357, 1.663, 6.105], [0.745, 4.539, 10.378], [8.288, 2.269, 6.465], [0.689, 1.756, 11.833], [5.366, 4.54, 11.918], [2.403, 7.973, 15.862], [7.69, 7.861, 10.379], [9.252, 4.658, 5.615], [2.946, 2.609, 7.386], [0.332, 9.541, 5.954], [3.901, 6.353, 10.753], [2.288, 4.052, 7.714], [7.985, 3.82, 6.147], [8.599, 2.178, 9.101], [8.309, 3.296, 10.22], [4.647, 9.438, 7.186], [2.701, 9.763, 9.207], [0.233, 6.815, 5.932], [1.908, 10.267, 7.904], [6.268, 4.406, 8.39], [8.918, 1.454, 7.703], [4.84, 5.424, 5.783], [0.756, 3.004, 12.874], [10.433, 8.205, 8.181], [2.343, 7.925, 12.189], [6.869, 3.964, 9.804], [7.622, 9.087, 7.46], [9.168, 7.122, 10.23], [4.16, 0.255, 6.333], [5.475, 5.844, 8.357], [3.45, 0.73, 14.253], [4.175, 7.852, 6.939], [10.364, 5.351, 6.57], [8.543, 8.26, 6.407], [1.026, 4.237, 6.713], [5.316, 6.128, 11.663], [6.594, 6.75, 10.829], [4.233, 2.712, 5.189], [8.059, 2.553, 11.599], [5.255, 3.833, 5.804], [-0.182, 2.582, 17.688], [6.149, 0.729, 23.375], [6.279, 2.459, 19.355], [6.152, 4.228, 23.385], [0.898, 0.726, 23.376], [7.574, 4.015, 19.011], [2.193, 9.469, 23.007], [1.932, 2.81, 13.943], [6.431, 5.932, 19.195], [8.919, 2.476, 21.616], [2.622, 4.105, 16.163], [0.106, 5.889, 17.872], [2.354, 2.265, 17.777], [8.59, 7.728, 23.428], [6.197, 5.975, 21.424], [3.707, 4.163, 17.968], [5.054, 4.262, 19.799], [6.194, 9.478, 21.418], [1.395, 6.112, 19.41], [-0.155, 0.771, 19.822], [-0.174, 7.743, 19.703], [5.056, 0.74, 19.818], [6.198, 2.485, 21.422], [7.767, 9.177, 17.456], [9.237, 4.321, 17.903], [0.946, 5.972, 21.424], [2.196, 2.472, 23.01], [6.15, 7.73, 23.377], [6.532, 9.424, 19.084], [7.984, 6.04, 17.401], [7.445, 9.475, 23.002], [3.666, 9.471, 21.616], [-0.468, 0.726, 21.902], [7.446, 2.474, 23.006], [7.447, 0.891, 18.894], [7.446, 5.975, 23.009], [2.194, 5.97, 23.011], [-0.469, 7.725, 21.903], [3.339, 7.722, 23.434], [3.717, 0.753, 18.248], [3.344, 4.221, 23.436], [2.702, 6.113, 17.663], [4.78, 7.723, 21.906], [-0.133, 0.918, 15.552], [3.668, 5.973, 21.623], [9.154, 7.769, 17.932], [0.898, 7.722, 23.379], [-0.465, 4.226, 21.906], [2.317, 4.25, 19.434], [1.12, 9.582, 19.362], [8.59, 0.723, 23.427], [8.917, 9.476, 21.61], [5.338, 5.398, 17.572], [3.338, 0.717, 23.429], [0.948, 2.482, 21.422], [2.432, 9.691, 17.699], [-0.277, 4.164, 19.755], [2.376, 0.728, 19.739], [3.768, 7.986, 17.629], [4.785, 4.225, 21.91], [2.377, 7.867, 19.422], [1.026, 2.418, 19.372], [4.917, 2.457, 17.848], [3.671, 2.475, 21.622], [0.944, 9.473, 21.42], [8.594, 4.224, 23.43], [4.78, 0.723, 21.904], [5.101, 7.578, 19.355], [1.341, 6.184, 16.02], [0.901, 4.225, 23.384], [-0.227, 9.592, 17.794], [8.918, 5.975, 21.62], [6.906, 0.917, 13.297], [7.634, 7.637, 19.434], [8.619, 0.812, 16.992], [2.44, 5.927, 14.288], [0.911, 9.557, 15.967], [1.222, 2.404, 16.056], [5.322, 4.378, 14.781], [3.675, 7.822, 14.077], [4.914, 7.506, 15.972], [-0.194, 7.59, 16.026], [8.653, 0.386, 12.08], [6.388, 5.974, 15.694], [9.825, 3.099, 13.64], [1.168, 4.272, 11.902], [8.392, 3.231, 16.12], [3.421, 4.242, 14.378], [4.985, 9.661, 17.805], [-0.056, 4.612, 15.612], [6.523, 3.382, 13.241], [6.669, 0.786, 15.877]]}, "run_times": ["melt and quench of 2 cells with the learned potential PET-MAD, 64 runs (164 atoms): 2,374 to 6,176 s each on 4 vCPUs (AMD EPYC, Intel Xeon).", "r²SCAN relaxation, 128 runs (164 atoms): 116 to 1,543 s each on 16 vCPUs (AMD EPYC, Intel Xeon).", "HSE06 single point, 4 runs (164 atoms): 417 to 856 s each on 16 vCPUs (AMD EPYC, Intel Xeon)."]}